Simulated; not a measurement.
{"formula": "Gd8Sn3O8", "space_group": "C2/m", "property": "surface energy and work function", "of": {"face": "(2 0 -5)", "termination": "2 O, with O at 0.12 Å beneath it as cut"}, "method": {"name": "r²SCAN on a slab", "program": "dft", "known_error": "In our r²SCAN tests on four faces of Fe and Ni, work functions were 0.25 to 1.0 eV too low, and Fe's mean surface energy matched measurement; other magnets' are untested."}, "notes": ["The slab was started in the crystal's magnetic order, and no other was tried at the face.", "The surface stress is rough: in our test on one face of a metal, it went from 0.8 to 1.9 N/m with the mesh and the thickness.", "The moments are sizes, for each element's outermost atoms, however deep those lie. Each is within a sphere whose radius is about 0.4 of its atom's shortest bond, so a change in that bond at the face changes the value by that alone.", "The cut breaks 9.6 Gd–Sn (3.31 to 3.56 Å), 6.4 Gd–O (2.20 to 2.74 Å) and 1.6 Sn–Sn (3.61 Å) bonds per nm², for the two new faces together.", "The slab is bare and stoichiometric. A learned potential (PET-OMat, with Tb for Gd) chose its cut and starting positions, from which r²SCAN relaxed it, with its middle held. A reconstruction may have been missed, and no other thickness was tried.", "The values leave out spin–orbit coupling.", "The remaining notes are on the crystal's structure and ground state.", "Without a U, r²SCAN can turn an insulating oxide or halide with moments into a metal.", "r²SCAN can choose the wrong magnetic order in a metal."], "caution": "The crystal's structure or ground state is in some doubt; see the notes after the results.", "structure": {"cell": {"a": 14.07, "b": 3.809, "c": 14.999, "beta": 111.19}, "sites": [["Gd", "4i", 0.1214, 0, 0.6476], ["Gd", "4i", 0.2815, 0, 0.9137], ["Gd", "4i", 0.3556, 0, 0.5762], ["Gd", "4i", 0.4483, 0, 0.1782], ["Sn", "2a", 0, 0, 0], ["Sn", "4i", 0.1619, 0, 0.2499], ["O", "4i", 0.1213, 0, 0.7939], ["O", "4i", 0.1685, 0, 0.5118], ["O", "4i", 0.2946, 0, 0.0677], ["O", "4i", 0.471, 0, 0.3672]], "relaxed_in": "r²SCAN", "starting_structure": "a guess, made by putting other elements into another crystal's structure, and relaxing or resizing it with learned potentials", "slab": {"atoms": 76, "thickness_A": 12.0, "surface_cell": {"a": 3.81, "b": 32.93, "gamma": 93.3}}}, "values": {"surface_energy_J_per_m2": 0.88, "work_function_eV": 3.27, "tensile_surface_stress_averaged_over_directions_N_per_m": 1.3, "outer_atoms_move_out_from_slab_middle_A": {"O": {"least": 0.08, "greatest": 0.23}}, "moment_within_spheres_of_topmost_atoms_μB": {"Gd": 6.84}, "their_moment_within_spheres_in_the_crystal_μB": {"Gd": 6.86}}, "ground_state": {"method": "r²SCAN", "program": "dft", "energy_above_hull_meV_per_atom": 0, "magnetic_order": "antiferromagnetic", "kind_of_order_is_decided_in_this_method": false}, "notes_on_the_results": {"notes": ["The remaining notes are on the crystal's structure and ground state.", "The magnetic order is undecided, since the lowest states are too close to rank with confidence."]}, "run_times": {"this_property": ["The learned potential PET-OMat, first guess at the structure, which DFT may not use (19 atoms): 9 s on 4 vCPUs (AMD EPYC).", "The learned potential PET-OMat, screening and relaxations of candidate slabs, 3 runs (at most 96 atoms): from 56 s (1 face) to 6.2 min (16 faces) on 16 vCPUs (AMD EPYC), summing to 10 min.", "r²SCAN relaxation in a fixed cell, 2 runs (76 atoms, 20 k-points, spin-polarised, cell with vacuum): 11 min (7 steps) and 17 min (9 steps) on 32 vCPUs (AMD EPYC).", "r²SCAN relaxation in a fixed cell, 2 runs (38 atoms, 30 k-points, spin-polarised, cell with vacuum, 6 steps): 3.9 to 6.2 min each on 16 vCPUs (AMD EPYC).", "r²SCAN single point, 4 runs (spin-polarised): from 4.0 min (38 atoms, 300 k-points) to 16 min (76 atoms, 30 k-points, cell with vacuum) on 32 vCPUs (AMD EPYC), summing to 34 min.", "r²SCAN single point, 4 runs (spin-polarised): from 4.1 min to 8.0 min (both of those: 38 atoms, 60 k-points, cell with vacuum) on 16 vCPUs (AMD EPYC), summing to 22 min.", "Together these used 44 vCPU-hours.", "These runs were for 4 cuts of its faces together."]}}